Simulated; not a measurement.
{"formula": "TaZn3", "space_group": "Pm-3m", "property": "plasma frequency and Fermi velocity", "method": {"name": "r²SCAN", "program": "The DFT code and BoltzTraP2 26.3.1", "known_error": "In our tests on 28 metals, its plasma frequencies missed the measured ones by 13% in the median and were mostly too high, most of all in the magnets Fe and FeSn, at 1.7 and 2.6 times the measured."}, "notes": ["BoltzTraP2 interpolated the bands from 330 irreducible k-points. The sums over the Fermi surface are at 300 K, without spin–orbit coupling. The plasma frequency is Drude's, unscreened. All electrons are taken to have one mean free path λ, which isn't calculated. Correlations that make electrons heavier are left out."], "structure": {"cell": {"a": 3.887}, "sites": [["Ta", "1a", 0, 0, 0], ["Zn", "3c", 0, 0.5, 0.5]], "relaxed_in": "r²SCAN", "starting_structure": "a calculated one from the Materials Project"}, "values": {"plasma_frequency_eV": 4.87, "rms_fermi_velocity_1e5_m_per_s": 6.81, "resistivity_times_mean_free_path_1e-16_ohm_m2": 15.0}, "ground_state": {"method": "r²SCAN", "program": "dft", "energy_above_hull_meV_per_atom": 14, "magnetic_order": "none"}, "notes_on_the_results": {"notes": ["On their own k-mesh, these sums have 0.29 states per eV and atom at the Fermi level."]}, "run_times": {"this_property": ["r²SCAN single point with band energies, 5 runs (4 atoms, 686 k-points): from 3 s (bands at 60 k-points) to 10 s (bands at 330 k-points) on 4 vCPUs, summing to 36 s.", "BoltzTraP2, band interpolation and Boltzmann transport, 3 runs (4 atoms, 4 bands): from 12 s (140 irreducible k-points) to 14 s (330 irreducible k-points) on 4 vCPUs (AMD EPYC), summing to 39 s.", "Together these used 5.0 vCPU-minutes."]}}